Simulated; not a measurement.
{"formula": "CsNa2TlCl6", "space_group": "R3", "property": "band gap", "method": {"name": "HSE06, without phonons or spin–orbit coupling, but for the values that name the coupling", "program": "dft", "known_error": "In our tests on 150 semiconductors to which it gave 1 to 4 eV, HSE06 missed the measured gap by 0.3 eV on average, and was up to about 1 eV too narrow in ionic ones."}, "notes": ["HSE06's band edges were sought on its k-mesh, at points where the ground state's bands lie at or near their edges, and where its own levels pointed to a narrower gap. So a place that symmetry doesn't fix is usually taken from those bands, and is only rough.", "The change that spin–orbit coupling makes to the gap is from HSE06 made self-consistent with it.", "Coordinates of k are in the reciprocal axes of the conventional cell."], "structure": {"cell": {"a": 7.077, "c": 19.502}, "sites": [["Cs", "3a", 0, 0, 0], ["Na", "3a", 0, 0, 0.2162], ["Na", "3a", 0, 0, 0.7402], ["Tl", "3a", 0, 0, 0.5498], ["Cl", "9b", 0.0074, 0.317, 0.4784], ["Cl", "9b", 0.1333, 0.7897, 0.3041]], "relaxed_in": "r²SCAN+rVV10", "starting_structure": "a calculated one from the Alexandria database"}, "values": {"band_gap_eV": 3.39, "gap_type": "indirect, but nearly direct", "valence_top_at": "near k = (0, 0, 0.6)", "conduction_bottom_at": "Γ", "least_direct_gap_eV": 3.41, "least_direct_gap_at": "Γ", "band_gap_with_spin_orbit_eV": 3.36, "least_direct_gap_with_spin_orbit_eV": 3.37}, "ground_state": {"method": "r²SCAN+rVV10", "program": "dft", "energy_above_hull_meV_per_atom": 52, "band_gap_eV": 2.6, "band_gap_with_spin_orbit_eV": 2.57, "magnetic_order": "none"}, "notes_on_the_results": {"notes": ["At their nearest, the two edges' k-points lie 0.19 Å⁻¹ apart."]}, "run_times": {"this_property": ["HSE06 single point with band energies, 2 runs (10 atoms): 30 s (16 k-points, bands at 1 k-point) and 47 s (50 k-points, bands at 3 k-points) on 16 vCPUs (Intel Xeon).", "HSE06+SOC single point with band energies (10 atoms, 16 k-points, bands at 1 k-point): 97 s on 16 vCPUs (Intel Xeon).", "Together these used 46 vCPU-minutes."]}}